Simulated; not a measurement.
{"step": "Ti(CH3CH(CH3)O)3* → TiO(CH3CH(CH3)O)2* + CH3CHCH3*", "face": "TiN(100)", "about": "Part of a network of reactions for the thermal atomic layer deposition of TiN on itself. The slab was cut from the crystal at rev-vdW-DF2's lattice (a = 4.230 Å), and is 6.4 Å thick, with its lowest 50% of atoms held and N and Ti outermost. In rev-vdW-DF2 it had the lowest surface energy of 6 endings with the film's own formula, of 6 low-index faces that aren't polar, each in its smallest cell. In rev-vdW-DF2's tests of this slab with Cl, CO and an adatom, a finer k-mesh than the energies' moved an energy of adsorption by up to 0.03 eV (1.4%), a wider cell (where the site was the same) by 0.010 eV (0.5%), and more held layers by 0.12 eV (6.2%), where the percentages are of those energies' mean size. Its low work function can bring the program's warning of density in the vacuum, but 7.5 Å more vacuum moved the energies of NH₃, NH₂ and Br by under 0.001 eV (0.1% of their binding). Vibrations are taken on a rigid slab, so by the reduced mass the stretch of a bond to one of its N, other than H's, can be a quarter or more too low.", "method": "Plane-wave PAW DFT in our DFT code. rev-vdW-DF2 made the structures and vibrations, from starts that learned potentials proposed, and r²SCAN+rVV10, optB88-vdW and RPBE are single points on those structures. optB88-vdW is close kin to rev-vdW-DF2, so their agreement shows little, and RPBE has no dispersion, so it binds large fragments too weakly. A star marks what is adsorbed. Each fragment is alone in its cell on a clean face, where a film that grows is crowded and rough. Energies are electronic, with no zero-point energy unless they say so. The slab is Ti60N60, with its lowest 60 atoms held, in a cell of 1.34 nm² by 25 Å, with a dipole correction. Its k-mesh is 2×2 shifted for structures and 2×2 shifted for energies, which are extrapolated from a Gaussian smearing of 0.2 eV. Each energy had a search for lower electronic states. rev-vdW-DF2's also tested for a magnet, and the other methods have spin only where it found one. Wavenumbers are with the slab held still, so by the reduced mass the stretch of a bond to one of its atoms is too low, by up to about half where that atom is much the lighter. Reactants and products are each at their lowest found, and apart, from runs that aren't among those timed here. Atoms count as bonded within 1.22 times the sum of their covalent radii plus 0.1 Å, and hollows of different stacking aren't told apart.", "search": "The learned potential PET-MAD began 18 scans and 40 guesses with the bonds half made, and refined the lowest, which it also tried at 24 other places. Another learned potential climbed from 32 copies of the lowest tops. DFT tried 4 of the lowest paths, and a lower one may exist. Moves between sites and conformers are taken to be faster than the step. One calculator jumped between all these structures, which is the likely cause of any warning on its trajectory's energy.", "known_errors": ["Against 15 barriers of small molecules on Ru, Rh, Ir and NiAl, derived from measurements (three are those of functionals that match molecular beams, one of them RPBE), the mean absolute error was 0.41 eV (46% of the mean size) in rev-vdW-DF2, 0.50 (55%) in r²SCAN+rVV10, 0.35 (39%) in optB88-vdW and 0.16 (18%) in RPBE. On average rev-vdW-DF2 put the 7 from the gas 0.56 eV (77%) too low, the 5 splittings on the surface 0.29 eV (31%) too low and the 3 recombinations 0.28 eV (22%) too high. In rev-vdW-DF2, 29 differences between them of over 0.2 eV (0.87 on average) were 58% off, and 86% had the right sign. So rev-vdW-DF2 missed our pass mark (0.2 eV and 25%, with differences under 50% off and 85% right in sign). RPBE met it. Trends between faces are barely tested. No measured case had a halogen, a precursor or a large ligand, or was on Mo or a silicide.", "In all 26 whole reactions that were checked against tabulated enthalpies (of metal halides, carbonyls and RuO₄), all four methods put the way from the gaseous precursor to the film too far uphill, by a mean 1.6 to 1.9 eV a molecule (47% to 57% of the mean size). Their spread doesn't show this error, and how it's shared among the steps is unknown.", "A random 162 steps were searched again on PET-MAD alone, about three times as hard and from another seed. In rev-vdW-DF2 its top was over 0.1 eV lower (about 14% of a typical barrier) in 24, and that much higher in 11. Only 10 of the lower ones were converged saddles that lead to the products, and those were at most 0.5 eV lower.", "As a test of the program alone, VASP made r²SCAN+rVV10 single points on the same structures for 1099 steps of smaller fragments without spin. Its barriers differed from our DFT code's by a mean 0.004 eV (0.6% of their mean size), and by at most 0.03."], "outcome": "The top is a saddle that was converged on DFT's forces, with a negative curvature along its mode. DFT relaxations from its two sides gave the structures before and after it. Those could stop at 0.05 eV/Å, so either may be a shelf and no true minimum.", "top_above_the_reactants_eV": {"rev-vdW-DF2": 0.9, "r²SCAN+rVV10": 0.75, "optB88-vdW": 0.83, "RPBE": 1.11, "range": "0.36 eV, 40% of their mean size (0.15 eV without RPBE)"}, "reaction_energy_eV": {"rev-vdW-DF2": -0.62, "r²SCAN+rVV10": -0.97, "optB88-vdW": -0.71, "RPBE": -0.48, "range": "0.49 eV, 71% of their mean size (0.35 eV without RPBE)", "signs": "agree"}, "rates": {"about": "By transition-state theory, at kT/h over the highest in free energy of the top and the two sides, with no tunnelling, diffusion or count of equivalent paths. Where two fragments meet, a constant is per site, and is to be multiplied by both coverages. The adsorbate's atoms vibrate harmonically on a rigid slab, with imaginary modes and those under 50 cm⁻¹ raised to that, which understates the entropy of what is loosely bound.", "°C": [200, 300, 400], "forward": {"rev-vdW-DF2_zero_point_change_to_the_top_eV": -0.13, "rev-vdW-DF2_prefactor_over_the_top_at_300_°C_per_s": "5.6e+12", "log10_rate_constant_per_s": {"rev-vdW-DF2": [4.4, 5.9, 7.0], "r²SCAN+rVV10": [6.0, 7.2, 8.1], "optB88-vdW": [5.2, 6.6, 7.6], "RPBE": [2.2, 4.1, 5.4], "range": [3.8, 3.1, 2.7], "range_without_RPBE": [1.6, 1.3, 1.1]}}, "backward": {"rev-vdW-DF2_zero_point_change_to_the_top_eV": -0.04, "rev-vdW-DF2_prefactor_over_the_top_at_300_°C_per_s": "3.5e+13", "log10_rate_constant_per_s": {"rev-vdW-DF2": [-2.4, 0.5, 2.5], "r²SCAN+rVV10": [-4.5, -1.3, 1.0], "optB88-vdW": [-2.5, 0.3, 2.4], "RPBE": [-3.1, -0.2, 1.9], "range": [2.1, 1.8, 1.5], "range_without_RPBE": [2.1, 1.8, 1.5]}}}, "in_rev-vdW-DF2": {"apart": {"Ti(CH3CH(CH3)O)3*": "Ti to 1 N and 4 Ti; O to 1 Ti (×2)", "TiO(CH3CH(CH3)O)2*": "Ti to 1 N and 4 Ti; O to 1 Ti (×3)", "CH3CHCH3*": "C to 1 Ti"}, "along_the_path": {"before": {"eV_against_the_top_on_the_structures_mesh": -0.89, "parting_C6–O12_Å": 1.43, "bonded": "Ti to 1 N and 4 Ti; O to 1 Ti (×3)"}, "top": {"eV_against_the_top_on_the_structures_mesh": 0.0, "parting_C6–O12_Å": 2.08, "bonded": "Ti to 1 N and 4 Ti; O to 1 Ti (×3)"}, "after": {"eV_against_the_top_on_the_structures_mesh": -0.34, "parting_C6–O12_Å": 3.34, "bonded": "Ti to 1 N and 4 Ti; O to 1 Ti (×3)"}}, "at_the_top": {"bonds_to_the_slab_Å": {"Ti1–N(s)": [1.94], "Ti1–Ti(s)": [2.71, 2.95, 2.96, 3.3], "O12–Ti(s)": [2.02], "O23–Ti(s)": [2.19], "O34–Ti(s)": [2.18]}, "own_bonds_Å": {"C2–C6": 1.49, "C6–C8": 1.48, "Ti1–O12": 1.79, "C13–C17": 1.53, "C17–C19": 1.52, "Ti1–O23": 1.95, "C17–O23": 1.43, "C24–C28": 1.52, "C28–C30": 1.52, "Ti1–O34": 1.96, "C28–O34": 1.42}, "bader_charge_e": -0.45, "bader_charges_e": {"Ti1": 1.83, "C2": 0.0, "C6": 0.09, "C8": 0.04, "O12": -1.02, "C13": 0.0, "C17": 0.53, "C19": 0.02, "O23": -1.18, "C24": 0.01, "C28": 0.54, "C30": 0.02, "O34": -1.2}, "work_function_eV": {"clean": 3.18, "with_it": 2.58}, "d_band_centre_of_the_bonded_atoms_when_clean_eV": 0.79, "moment_of_the_cell_μB": 0.58, "largest_move_of_a_slab_atom_Å": 0.19, "wavenumbers_cm-1": "377i 46 50 54 57 64 70 74 87 95 113 124 135 139 147 155 157 177 192 222 231 234 262 275 277 317 327 347 371 397 405 407 482 498 508 551 648 745 822 828 864 889 891 892 910 911 915 941 960 1016 1097 1111 1114 1115 1128 1144 1145 1148 1296 1296 1305 1307 1312 1329 1332 1335 1348 1349 1353 1411 1414 1419 1421 1423 1428 1434 1438 1440 1448 1453 1457 2813 2842 2855 2865 2898 2916 2919 2925 2929 2930 2940 2984 2991 2992 2993 2999 3002 3002 3007 3008 3039", "structure_Å": "Ti1 0.00 0.00 1.95; C2 0.37 4.11 2.97; H3 -0.54 3.76 2.44; H4 0.99 4.71 2.28; H5 0.02 4.80 3.76; C6 1.14 2.96 3.51; H7 0.63 2.36 4.27; C8 2.62 3.02 3.58; H9 2.98 3.78 4.30; H10 3.04 3.30 2.59; H11 3.06 2.05 3.87; O12 0.91 1.54 2.02; C13 1.81 -0.93 4.48; H14 1.60 0.14 4.33; H15 0.88 -1.44 4.80; H16 2.55 -1.01 5.29; C17 2.33 -1.56 3.19; H18 3.26 -1.04 2.88; C19 2.62 -3.05 3.37; H20 3.05 -3.46 2.44; H21 3.35 -3.21 4.18; H22 1.70 -3.59 3.61; O23 1.36 -1.39 2.15; C24 -2.56 -0.34 4.26; H25 -1.67 0.04 4.78; H26 -3.39 -0.40 4.98; H27 -2.35 -1.37 3.90; C28 -2.92 0.56 3.08; H29 -3.82 0.15 2.58; C30 -3.22 1.99 3.52; H31 -4.07 2.02 4.22; H32 -2.34 2.43 4.03; H33 -3.47 2.61 2.65; O34 -1.87 0.56 2.14; Ti(s) -2.04 0.83 -0.02; Ti(s) 0.98 1.61 0.01; Ti(s) -1.30 -2.18 -0.16; Ti(s) 1.70 -1.43 -0.01; N(s) -0.17 -0.29 0.04"}}, "notes": ["Whatever has over nine atoms other than H is in a wider cell than the rest. Each energy is taken against its own cell's clean slab."], "run_times": ["a search for a fragment's poses with the learned potential PET-MAD (154 atoms): 1,753 s on 16 vCPUs (Intel Xeon).", "a search for a step's saddles with the learned potential PET-MAD (154 atoms): 3,992 s on 16 vCPUs (Intel Xeon).", "rev-vdW-DF2 search for a saddle and its ends in our DFT code, with the learned potential PET-MAD choosing the steps, 2 runs (154 atoms): 1,729 to 3,443 s each on 16 vCPUs (AMD EPYC).", "rev-vdW-DF2 relaxation of a slab in our DFT code (120 atoms): 53 s on 16 vCPUs (AMD EPYC).", "rev-vdW-DF2 single point on a slab in our DFT code, with a search for lower electronic states, 3 runs (120 to 154 atoms): 85 to 949 s each on 16 vCPUs (AMD EPYC, Intel Xeon).", "r²SCAN+rVV10 single point on a slab in our DFT code, with a search for lower electronic states, 2 runs (120 to 154 atoms): 297 to 569 s each on 16 vCPUs (AMD EPYC, Intel Xeon).", "optB88-vdW single point on a slab in our DFT code, with a search for lower electronic states, 2 runs (120 to 154 atoms): 63 to 751 s each on 16 vCPUs (AMD EPYC, Intel Xeon).", "RPBE single point on a slab in our DFT code, with a search for lower electronic states, 2 runs (120 to 154 atoms): 45 to 313 s each on 16 vCPUs (AMD EPYC, Intel Xeon).", "searches for saddles and their ends with a learned potential, and not DFT (154 atoms): 42 s on one shared H100.", "rev-vdW-DF2 force constants of an adsorbate by finite differences in our DFT code, 6 runs (154 atoms): 1,111 to 2,932 s each on 16 vCPUs (AMD EPYC, Intel Xeon)."]}